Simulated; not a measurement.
{"formula": "Ag2BeSnS4", "space_group": "I-4", "property": "point defect", "of": {"defect": "Be vacancy"}, "method": {"name": "HSE06 supercell at one k-point, with the atoms held where r²SCAN left them after a search in PBEsol, and corrected for its size", "program": "VASP 6.6.1, with our DFT code for the band gap and the permittivities, and pydefect 0.10.1 for the correction"}, "notes": ["Charges from +2 to −2 were calculated, in a supercell of 48 atoms whose images lie 10.4 Å apart. There, at one mean-value k-point, away from Γ, VASP relaxed 26 defect structures with PBEsol, and then, with r²SCAN, the best at each charge that the defect held. A relaxation stops, often at its first step in the second functional, once it is predicted to gain under 4 meV more in the first or 8 meV in the second, and that gain is counted. One that runs out of steps may have up to 50 meV left. The size correction (after Kumagai and Oba) uses a static permittivity of 9.5 to 9.7 by axis.", "At a charge of 0 or above, the vacancy's holes can bond the anions around it in many ways. So further starting structures brought those anions together, or moved one towards the empty site. The most promising new structures, if any, were also relaxed in r²SCAN, and count where it finds them clearly lower. A still lower one isn't ruled out.", "The remaining notes are on the crystal's structure and ground state.", "r²SCAN puts Cu's and Ag's filled d levels too high, so such a compound's gap is typically 0.6 to 1.1 eV too narrow, and can close."], "caution": "Some of these results are doubtful; see the notes after them.", "structure": {"cell": {"a": 5.734, "c": 10.32}, "sites": [["Ag", "2a", 0, 0, 0], ["Ag", "2c", 0, 0.5, 0.25], ["Be", "2b", 0, 0, 0.5], ["Sn", "2d", 0, 0.5, 0.75], ["S", "8g", 0.2079, 0.2273, 0.6133]], "relaxed_in": "r²SCAN", "starting_structure": "a calculated one from the Alexandria database"}, "values": {"host_band_gap_eV": 2.08, "stable_charges": [0, -2], "further_charges_may_be_stable": true, "transition_levels": [{"charges": "0/-2", "above_valence_band_eV": 0.97, "below_conduction_band_eV": 1.11}]}, "ground_state": {"method": "r²SCAN", "program": "our DFT code", "energy_above_hull_meV_per_atom": 2, "magnetic_order": "none"}, "notes_on_the_results": {"notes": ["VASP then ran HSE06 on five of the defect's structures and on the perfect cell, with the atoms held. Those are the states that were stable in r²SCAN or might become so, and the hybrid hasn't tested any other charge. The valence-band top is the perfect cell's highest level, moved by r²SCAN's step from its k-point to the true top, and the gap of 2.1 eV is HSE06's by our DFT code. These values leave out spin–orbit coupling, which hardly changes the ground state's gap.", "A charge of +1 isn't counted, since its last carriers may belong to the host, and stay near the defect only in so small a cell. But it may be a real state of the defect.", "As the Fermi level rises through the gap, the defect's charge seems to go from +1 to 0, then −2. (+1/0) isn't settled, and came out 0.15 eV above the valence-band top and 1.92 eV below the conduction-band bottom. (0/−2) lies 0.97 eV above the valence-band top and 1.11 eV below the conduction-band bottom. It takes more than one electron at once (negative U), and there the charge −1 lies 0.11 eV higher.", "Counting from the valence-band top, the study from r²SCAN's energies, in the same gap, has (0/−1) at 0.62 eV; (−1/−2) at 1.13 eV.", "At a charge of −2, its 4 nearest S (at first 2.12 Å away) move about 0.05 Å inwards. At a charge of 0, its 4 nearest S (at first 2.12 Å away) move by up to 0.1 Å outwards and 0.4 Å inwards, and two S have formed a bond of 2.11 Å. At a charge of +1, with one unpaired electron and 63% of the atoms' spin on three S and two Ag, its 4 nearest S (at first 2.12 Å away) move by up to 0.4 Å inwards, and two S have formed a bond of 2.08 Å.", "The study in r²SCAN has these doubts, which the hybrid hasn't tested. With the Fermi level at the valence-band top, Sn on Be's site and a distant vacancy of Sn together cost 1.0 eV less, so there this vacancy may turn into such a pair."], "on_the_method": {"known_error": "This sort of defect wasn't checked systematically, but donors' levels deeper than 0.1 eV were 0.3 eV from measured ones on average, and anion vacancies' 0.5 eV."}}, "run_times": {"this_property": ["Our DFT code, r²SCAN single point (8 atoms, 4×4×4 k-mesh): 7 s on 4 vCPUs (AMD EPYC).", "Our DFT code, HSE06 single point with band energies (8 atoms, 5×5×5 k-mesh, bands at 3 k-points): 65 s on 16 vCPUs (AMD EPYC).", "Our DFT code, r²SCAN single point with band energies (8 atoms, 5×5×5 k-mesh, bands at 4 k-points): 8 s on 4 vCPUs (AMD EPYC).", "Our DFT code, r²SCAN DFPT Γ-point phonons, permittivity and Born charges with their ground state (8 atoms, 128 k-points, further k-points of its own for the field's response): 47 s on 16 vCPUs (AMD EPYC).", "pydefect, finite-size charge corrections, 34 runs: 1 to 3 s each on 4 vCPUs (AMD EPYC), summing to 76 s.", "Its runs, timed or not, include those on the perfect crystal, and the semilocal search for the defect's structures."]}}